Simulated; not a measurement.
{"formula": "ScNiZnAl", "space_group": "F-43m", "property": "Bader charges", "method": {"name": "r²SCAN, with Bader's analysis of the density", "program": "our DFT code", "known_error": "In our tests on over 100 crystals, our DFT code's and VASP's mean charges of an element differed by 0.01 e in the median, and by about 0.3 e at most, in perchlorates, where our DFT code's match a calculation with all the electrons."}, "notes": ["A Bader charge is not an oxidation state: in a salt it's usually smaller, and in an alloy it also counts how the atoms share the space.", "Our own script averages the atoms' charges, and gives any maximum of the density on a bond between two like atoms of a non-metal or metalloid to those atoms.", "Electrons between the atoms, as in an electride, count as an atom's unless the density has a maximum there."], "values": {"mean_charges_e": {"Sc": 1.45, "Ni": -1.43, "Zn": -0.91, "Al": 0.89}, "mean_basin_volumes_Å3": {"Sc": 10.4, "Ni": 18.9, "Zn": 17.8, "Al": 11.4}}, "structure": {"cell": {"a": 6.162}, "sites": [["Sc", "4a", 0, 0, 0], ["Ni", "4c", 0.25, 0.25, 0.25], ["Zn", "4d", 0.75, 0.75, 0.75], ["Al", "4b", 0.5, 0.5, 0.5]], "relaxed_in": "r²SCAN", "starting_structure": "a calculated one from the Alexandria database"}, "ground_state": {"method": "r²SCAN", "program": "our DFT code", "energy_above_hull_meV_per_atom": 63, "magnetic_order": "none"}, "run_times": {"this_property": ["Our DFT code, r²SCAN single point with Bader charges (4 atoms, 15×15×15 k-mesh): 13 s on 4 vCPUs (Intel Xeon)."]}}